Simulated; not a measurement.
{"formula": "PdTe2", "space_group": "P-3m1", "property": "barrier to an atom's migration", "of": {"atom": "Te", "mechanism": "interstitial", "path": "the easiest"}, "method": {"name": "a search for hops in the learned potential PET-MAD, which gave no path to be calculated in r²SCAN+rVV10", "program": "UPET 0.3.1 and ASE 3.30", "known_error": "For self-interstitials in our tests, plain r²SCAN was within 0.06 eV of the measured barrier in four pure metals, and 0.8 eV above it in platinum."}, "notes": ["The search ran in the learned potential PET-MAD, in a supercell of 54 atoms that repeats every 12.2 Å, with the crystal's lattice held. The interstitial and its saddles were then relaxed again in a cell of 324 atoms (21.2 Å), whose energies are given.", "Within one search, any second potential only recalculates the energies, with no atom moved, and its figures aren't given here.", "The values leave out spin–orbit coupling."], "structure": {"cell": {"a": 4.052, "c": 5.161}, "sites": [["Pd", "1a", 0, 0, 0], ["Te", "2d", "1/3", "2/3", 0.2658]], "relaxed_in": "r²SCAN+rVV10", "starting_structure": "a measured one from the Crystallography Open Database"}, "values": {"barrier_eV": null}, "ground_state": {"method": "r²SCAN+rVV10", "program": "dft", "energy_above_hull_meV_per_atom": 0, "magnetic_order": "none"}, "notes_on_the_results": {"notes": ["No barrier is given, since in the learned potential PET-MAD the extra Te takes a site of Pd and pushes that atom out, which would then move on in its place.", "The interstitial can rest in several forms. Form A is at (0.00, 0.00, 0.05), with 1 Pd at 2.66 Å and 6 Te at 2.93 to 3.15 Å (1 atom of Pd has moved 2.4 Å). Form B, which is 1.27 eV higher, is at (0.08, 0.04, 0.36), with 1 Pd at 2.53 Å and 6 Te at 2.84 to 3.26 Å. Form C, which is 1.55 eV higher, is at (0.00, 0.00, 0.50), with 2 Pd at 2.72 Å and 6 Te at 2.94 Å.", "Energies are counted from the interstitial's lowest form. The interstitial's lowest hops are one from form A to form B, of 1.62 Å, with its saddle at 1.27 eV; one from form B to form C, of 0.79 Å, at 1.55 eV; one from form A to form A, in which 2 atoms move, but not in step, by 2.59 and 2.59 Å, at 1.61 eV; one from form A to form C, in which 2 atoms move together, by 2.61 and 2.59 Å, at 1.98 eV; one from form A to form B, in which 2 atoms move together, by 2.83 and 2.59 Å, at 1.99 eV. Of 24 candidate hops, 8 were followed to a saddle, and 2 of those proved to be several hops in a row.", "As the potential relaxes them, without DFT, the hops that it followed to a saddle cross the crystal along c at 1.55 eV, which fails a check and may be far off. That figure doesn't count as a value. As the potential relaxes it, a form of the interstitial has equivalent places 0.5 Å apart, which the search counts as one. No saddle was sought for the step between them, so if the path needs that step, the barrier may be higher. Every barrier, place, length and energy here, but the perfect crystal's, comes from structures that the learned potential relaxed and DFT didn't."]}, "run_times": {"this_property": ["The learned potential PET-MAD, relaxations and nudged elastic bands for an interstitial's hops, then single points of the smaller cell in PET-OMat (55 atoms, at least 8 paths, minima and saddles relaxed again with 325 atoms): 74 min on 16 vCPUs (AMD EPYC)."]}}